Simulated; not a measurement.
{"formula": "C6H6N2O4S", "space_group": "P2_1", "property": "electric field gradients and quadrupole couplings", "method": {"name": "r²SCAN+rVV10", "program": "dft", "known_error": "In our tests on 74 crystals, 83 quadrupole couplings of various elements lay typically 10% from the measured ones, and within 25% four times in five, though small ones can be far off."}, "notes": ["The gradients are for atoms at rest. Vzz is the tensor's principal value of largest size. A coupling is the size of eQVzz/h, for the isotope's tabulated quadrupole moment Q (Stone, IAEA, INDC(NDS)-0833, 2021). A site's number counts its element's sites in the structure's order.", "Our tests had no ²H, and no ¹⁴N in a molecule. Where water or a CH₃, NH₃ or NH₄ group turns, a measured coupling is an average, and can be far smaller.", "The remaining notes are on the crystal's structure and ground state.", "In a crystal of molecules, the gap in r²SCAN+rVV10 was typically 35 to 45% narrower than by G₀W₀ in our tests."], "structure": {"cell": {"a": 6.777, "b": 7.993, "c": 7.457, "beta": 108.54}, "sites": [["C", "2a", 0.0283, 0, 0.2886], ["C", "2a", 0.084, 0.3004, 0.31], ["C", "2a", 0.1027, 0.8185, 0.8348], ["C", "2a", 0.1473, 0.1391, 0.37], ["C", "2a", 0.1587, 0.5233, 0.8564], ["C", "2a", 0.2259, 0.6835, 0.9198], ["H", "2a", 0.0806, 0.875, 0.3372], ["H", "2a", 0.1747, 0.4094, 0.3725], ["H", "2a", 0.2526, 0.4155, 0.9186], ["H", "2a", 0.3706, 0.7043, 0.0323], ["H", "2a", 0.4122, 0.7193, 0.6122], ["H", "2a", 0.4456, 0.5061, 0.6421], ["O", "2a", 0.0649, 0.1056, 0.8135], ["O", "2a", 0.3331, 0.0055, 0.0295], ["O", "2a", 0.3913, 0.9527, 0.6346], ["O", "2a", 0.4296, 0.2608, 0.6638], ["N", "2a", 0.172, -0.0113, 0.8971], ["N", "2a", 0.4312, 0.6069, 0.5551], ["S", "2a", 0.3917, 0.1134, 0.547]], "relaxed_in": "r²SCAN+rVV10", "starting_structure": "one from the Crystallography Open Database, whose cell is measured, but whose atoms' places may be assumed or poorly refined"}, "values": {"sites": {"C1": {"Vzz_1e21_V_per_m2": 3.61, "asymmetry": 0.22}, "C2": {"Vzz_1e21_V_per_m2": 3.42, "asymmetry": 0.32}, "C3": {"Vzz_1e21_V_per_m2": -3.06, "asymmetry": 0.64}, "C4": {"Vzz_1e21_V_per_m2": -2.08, "asymmetry": 0.3}, "C5": {"Vzz_1e21_V_per_m2": 3.21, "asymmetry": 0.14}, "C6": {"Vzz_1e21_V_per_m2": 3.81, "asymmetry": 0.3}, "H1": {"Vzz_1e21_V_per_m2": 2.81, "asymmetry": 0.04, "isotope": "2H", "quadrupole_coupling_size_MHz": 0.194, "highest_NQR_line_MHz": 0.148}, "H2": {"Vzz_1e21_V_per_m2": 2.74, "asymmetry": 0.04, "isotope": "2H", "quadrupole_coupling_size_MHz": 0.19, "highest_NQR_line_MHz": 0.144}, "H3": {"Vzz_1e21_V_per_m2": 2.82, "asymmetry": 0.05, "isotope": "2H", "quadrupole_coupling_size_MHz": 0.195, "highest_NQR_line_MHz": 0.149}, "H4": {"Vzz_1e21_V_per_m2": 2.77, "asymmetry": 0.04, "isotope": "2H", "quadrupole_coupling_size_MHz": 0.191, "highest_NQR_line_MHz": 0.145}, "H5": {"Vzz_1e21_V_per_m2": 3.26, "asymmetry": 0.16, "isotope": "2H", "quadrupole_coupling_size_MHz": 0.226, "highest_NQR_line_MHz": 0.178}, "H6": {"Vzz_1e21_V_per_m2": 3.3, "asymmetry": 0.16, "isotope": "2H", "quadrupole_coupling_size_MHz": 0.228, "highest_NQR_line_MHz": 0.18}, "O1": {"Vzz_1e21_V_per_m2": -22.4, "asymmetry": 0.64, "isotope": "17O", "quadrupole_coupling_size_MHz": 13.8, "highest_NQR_line_MHz": 3.89}, "O2": {"Vzz_1e21_V_per_m2": -22.3, "asymmetry": 0.64, "isotope": "17O", "quadrupole_coupling_size_MHz": 13.8, "highest_NQR_line_MHz": 3.88}, "O3": {"Vzz_1e21_V_per_m2": 12.1, "asymmetry": 0.17, "isotope": "17O", "quadrupole_coupling_size_MHz": 7.47, "highest_NQR_line_MHz": 2.23}, "O4": {"Vzz_1e21_V_per_m2": 12.0, "asymmetry": 0.2, "isotope": "17O", "quadrupole_coupling_size_MHz": 7.4, "highest_NQR_line_MHz": 2.2}, "N1": {"Vzz_1e21_V_per_m2": -2.41, "asymmetry": 0.03, "Vzz_axis": "at 62° to its shortest bond (to O)", "isotope": "14N", "quadrupole_coupling_size_MHz": 1.19, "highest_NQR_line_MHz": 0.903}, "N2": {"Vzz_1e21_V_per_m2": -8.47, "asymmetry": 0.47, "Vzz_axis": "at 71° to the line to its nearest atom, an H", "isotope": "14N", "quadrupole_coupling_size_MHz": 4.19, "highest_NQR_line_MHz": 3.63}, "S": {"Vzz_1e21_V_per_m2": 2.46, "asymmetry": 0.12, "isotope": "33S", "quadrupole_coupling_size_MHz": 4.12, "highest_NQR_line_MHz": 2.07}}}, "ground_state": {"method": "r²SCAN+rVV10", "program": "dft", "energy_above_hull_meV_per_atom": 393, "magnetic_order": "none"}, "notes_on_the_results": {"notes": ["By Löwdin's projections, N1's p orbital along the axis of Vzz holds 1.13 electrons, and the two across it 1.05 each on average; N2's p orbital along the axis of Vzz holds 1.76 electrons, and the two across it 1.30 each on average. These counts move charge from anions to cations, so they compare only between sites with like neighbours, and to about 0.03 electron. In our tests such counts followed large changes of a gradient, but not always those of about 10%.", "The remaining notes are on the crystal's structure and ground state.", "Its volume ends 7% smaller than in the measured structure from which it began. The calculation leaves out thermal and zero-point expansion."]}, "run_times": {"this_property": ["r²SCAN+rVV10 single point with electric field gradients (38 atoms, 120 k-points): 21 s on 16 vCPUs (AMD EPYC).", "r²SCAN+rVV10 single point (38 atoms, 120 k-points): 32 s on 16 vCPUs (AMD EPYC).", "Together these used 14 vCPU-minutes."]}}